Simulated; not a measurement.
{"formula": "CrMnAl4", "space_group": "P4/mmm", "property": "Bader charges", "method": {"name": "r²SCAN, with Bader's analysis of the density", "program": "our DFT code", "known_error": "In our tests on over 100 crystals, our DFT code's and VASP's mean charges of an element differed by 0.01 e in the median, and by about 0.3 e at most, in perchlorates, where our DFT code's match a calculation with all the electrons."}, "notes": ["A Bader charge is not an oxidation state: in a salt it's usually smaller, and in an alloy it also counts how the atoms share the space.", "Our own script averages the atoms' charges, and gives any maximum of the density on a bond between two like atoms of a non-metal or metalloid to those atoms.", "Electrons between the atoms, as in an electride, count as an atom's unless the density has a maximum there.", "The remaining notes are on the crystal's structure and ground state.", "r²SCAN puts the magnetic metals Cr, Fe and Co too low in energy beside many of their compounds, so one that has been made can seem unstable, most of all where that element is among its competing phases.", "r²SCAN can give a metal moments that are too large, or that the real one lacks, and can choose the wrong order."], "values": {"mean_charges_e": {"Cr": -0.77, "Mn": -0.96, "Al": 0.43}, "mean_basin_volumes_Å3": {"Cr": 16.7, "Mn": 17.4, "Al": 12.6}}, "structure": {"cell": {"a": 3.066, "c": 8.983}, "sites": [["Cr", "1a", 0, 0, 0], ["Mn", "1d", 0.5, 0.5, 0.5], ["Al", "2g", 0, 0, 0.3403], ["Al", "2h", 0.5, 0.5, 0.1586]], "relaxed_in": "r²SCAN", "starting_structure": "a calculated one from the Open Quantum Materials Database"}, "ground_state": {"method": "r²SCAN", "program": "our DFT code", "energy_above_hull_meV_per_atom": 65, "magnetic_order": "ferrimagnetic"}, "run_times": {"this_property": ["Our DFT code, r²SCAN single point with Bader charges (6 atoms, 1,014 k-points, spin-polarised): 86 s on 4 vCPUs (Intel Xeon)."]}}